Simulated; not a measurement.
{"material": "amorphous As₁₄Se₅₉Te₂₇", "nominal_atomic_percent": {"As": 14.0, "Se": 59.0, "Te": 27.0}, "how_its_cells_were_made": "A learned potential (a NEP) cooled 6 melts of about 100 atoms (starting temperature 1200 K) at 0.7 K/ps, under 0.3 GPa, and another, PET-MAD, annealed them. VASP, in r²SCAN+rVV10 without spin, then relaxed each glass's atoms and volume at 0 K. The melts were cooled under a load, which was chosen to bring six trial glasses near their measured densities. So fast a quench leaves more disorder than a real glass has, and the composition may really crystallise or unmix.", "cell": "Number 3 of 6. One cell's values scatter about the glass's.", "atoms_in_the_cell": {"As": 14, "Se": 59, "Te": 27}, "structure": {"method": "A learned potential's quench, last relaxed in r²SCAN+rVV10 by our DFT code.", "cubic_cell_side_angstrom": 14.701, "positions_angstrom": {"As": [[7.03, 11.33, 5.03], [5.14, 10.5, 10.62], [12.67, 8.64, 8.79], [6.01, 9.24, 2.12], [7.11, 0.96, 10.47], [12.69, 11.29, 6.24], [4.12, 9.67, 13.86], [5.24, 1.71, 13.17], [12.5, 1.93, 12.73], [8.76, 7.21, 1.61], [10.38, 0.34, 10.21], [12.22, 8.76, 13.76], [10.34, 10.7, 3.2], [2.26, 11.74, 2.2]], "Se": [[13.7, 6.94, 7.4], [0.77, 4.76, 10.75], [5.09, 9.94, 7.44], [3.32, 3.19, 13.39], [12.32, 1.78, 10.29], [13.21, 0.9, 4.28], [14.68, 11.51, 1.49], [7.44, 7.13, 9.53], [7.7, 6.21, 3.53], [5.34, 11.08, 0.67], [9.72, 8.73, 13.39], [11.17, 11.16, 1.04], [8.27, 3.43, 5.95], [4.59, 11.83, 8.66], [3.9, 0.15, 10.44], [13.92, 9.88, 4.73], [2.89, 8.7, 7.22], [1.31, 10.9, 5.25], [10.68, 7.51, 9.64], [1.41, 6.32, 0.53], [1.35, 0.46, 1.22], [9.25, 0.4, 3.75], [8.11, 11.56, 2.84], [8.64, 12.83, 8.18], [6.49, 3.01, 11.59], [2.26, 2.3, 7.79], [6.02, 8.4, 13.06], [5.24, 5.94, 1.08], [3.31, 1.52, 4.25], [0.36, 3.75, 4.85], [13.13, 7.0, 12.4], [7.22, 11.55, 11.35], [10.6, 4.53, 7.82], [11.08, 12.36, 4.82], [4.06, 7.77, 2.0], [5.22, 9.9, 4.29], [5.63, 13.29, 4.79], [8.88, 1.91, 9.15], [1.93, 6.37, 9.45], [1.61, 0.05, 6.88], [8.6, 10.92, 9.57], [10.1, 2.28, 12.84], [11.11, 7.02, 2.33], [6.53, 2.26, 0.51], [12.28, 10.51, 12.11], [5.42, 0.85, 8.78], [8.71, 5.24, 0.23], [0.48, 0.35, 12.64], [10.84, 13.64, 8.26], [11.12, 9.75, 7.3], [13.05, 14.31, 13.36], [8.35, 13.54, 14.43], [3.92, 11.62, 12.33], [11.58, 5.34, 9.75], [5.5, 6.33, 6.23], [1.49, 12.96, 4.13], [13.92, 12.63, 9.78], [3.03, 13.52, 0.78], [12.3, 2.76, 1.37]], "Te": [[12.38, 5.21, 14.12], [9.99, 2.08, 0.72], [1.32, 10.09, 8.55], [13.85, 14.65, 6.64], [5.1, 4.54, 8.03], [2.53, 2.78, 10.84], [1.29, 8.55, 10.9], [0.6, 9.67, 14.56], [10.88, 8.21, 4.6], [9.21, 6.41, 12.65], [6.64, 14.56, 1.3], [10.65, 13.88, 0.84], [0.55, 14.68, 10.07], [7.28, 0.57, 5.49], [0.1, 11.18, 12.24], [9.55, 4.38, 3.98], [0.23, 3.69, 7.4], [11.94, 5.78, 5.87], [4.8, 6.12, 13.24], [4.9, 6.65, 9.82], [1.89, 5.79, 4.5], [0.33, 7.11, 2.72], [0.21, 4.2, 14.59], [2.83, 2.39, 1.87], [5.52, 2.67, 4.82], [10.97, 1.78, 5.19], [7.74, 7.32, 6.96]]}}, "density": {"method": "The volume that VASP's r²SCAN+rVV10 gave after the learned potential's quench.", "known_error": "It was about 4% under the measured density in 32 chalcogenide glasses and films.", "g_per_cm3": 4.78}, "thermal_conductivity": {"method": "Calculated by the harmonic theory of Allen and Feldman, in r²SCAN+rVV10 without spin, by our plane-wave PAW DFT code. That relaxed the cell's atoms again at its volume, to 0.003 eV/Å, and found its force constants by perturbation theory, at 300 eV and Γ. They were interpolated to 4×4×4 wavevectors. The long-ranged forces of the Born charges are left out in this cell, where the filled and empty levels at that k-point, which may be a defect's, lie within 0.5 eV, and the levels there are smeared by 0.05 eV. A mode's diffusivity sums its couplings to the others by the heat flux, and we gave that sum's delta function a Gaussian's standard deviation of 0.32 meV, which is four spacings of the lower half of the modes. The modes have Bose–Einstein statistics, and the structure is frozen at every temperature. Anharmonicity, the long free paths of sound waves, any electrons' heat and a film's interfaces are left out.", "known_error": "It usually reads low, and it failed its check on changes. For about 35 chalcogenide glasses and films at room temperature, it gave a median of about 0.75 of the measured value, and 0.6 to 1.15 for eight in ten. Most bulk selenides read about 0.7, as did Ge₂Sb₂Te₅, the best-measured film, while one laboratory's films and two Te-rich glasses mostly read high. It followed the changes among bulk Ge–Ga–Se glasses, but among like tellurides it did worse than assuming none. Other temperatures are unchecked, and many such glasses soften or crystallise below 600 K.", "cautions": ["Some of these results are doubtful; see the notes after them."], "at_300_k_w_per_m_k": 0.132, "along_x_y_and_z_at_300_k_w_per_m_k": [0.134, 0.126, 0.137], "by_temperature_w_per_m_k": {"100 K": 0.125, "150 K": 0.129, "200 K": 0.131, "250 K": 0.132, "300 K": 0.132, "400 K": 0.133, "500 K": 0.133, "600 K": 0.133}, "notes_on_the_results": {"cautions": ["In this cell, some interpolated modes away from Γ are imaginary, and are left out."]}}, "run_times": ["r²SCAN+rVV10 relaxation, perturbation theory and Allen–Feldman sums in our DFT code (100 atoms): 1,125 s on 16 vCPUs (AMD EPYC)."]}